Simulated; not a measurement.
{"formula": "RbYMnWO6", "space_group": "P2_1", "property": "band gap", "method": {"name": "HSE06, without phonons or spin–orbit coupling, but for the values that name the coupling", "program": "dft", "known_error": "In our tests on 44 magnetic insulators of 3d metals, HSE06 missed the measured gap, mostly an edge of absorption, by 0.7 eV on average, and was usually too wide."}, "notes": ["Whether the gap is direct is judged in the zone of the magnetic cell, which is twice as large as the crystal's primitive cell and folds its bands.", "Excitations within a partly filled d shell can absorb light far below this gap.", "That is with the moments along c, and is only an estimate, since a magnet's band edges may be other states in the two methods.", "The remaining notes are on the crystal's structure and ground state.", "r²SCAN+U can choose the wrong magnetic order, or give one to a crystal that really has none."], "values": {"band_gap_eV": 3.42, "gap_type": "indirect", "least_direct_gap_eV": 3.56, "band_gap_with_spin_orbit_eV": 3.33, "sizes_of_the_largest_moments_within_atomic_spheres_μB": {"Mn": 4.05}}, "structure": {"cell": {"a": 5.36, "b": 5.536, "c": 9.556, "beta": 92.99}, "sites": [["Rb", "2a", 0.2349, 0, 0.0126], ["Y", "2a", 0.2684, 0.0528, 0.5003], ["Mn", "2a", 0.2558, 0.5038, 0.6984], ["W", "2a", 0.2196, 0.4932, 0.2756], ["O", "2a", 0.0617, 0.1897, 0.2615], ["O", "2a", 0.0735, 0.169, 0.7348], ["O", "2a", 0.1333, 0.448, 0.4916], ["O", "2a", 0.2952, 0.5115, 0.0957], ["O", "2a", 0.4271, 0.7626, 0.3485], ["O", "2a", 0.4836, 0.7916, 0.651]], "relaxed_in": "r²SCAN+U (U = 1.7 eV on Mn and 3 eV on W)", "starting_structure": "a calculated one from the Materials Project"}, "ground_state": {"method": "r²SCAN+U", "program": "dft", "energy_above_hull_meV_per_atom": 27, "band_gap_eV": 2.6, "band_gap_with_spin_orbit_eV": 2.51, "magnetic_order": "antiferromagnetic"}, "notes_on_the_results": {"notes": ["The gap with spin–orbit coupling is HSE06's, less the 0.09 eV that the coupling takes from the gap in r²SCAN+U on this structure."]}, "run_times": {"this_property": ["HSE06 single point with band energies (40 atoms, 12 k-points, bands at 7 k-points, spin-polarised): 1.9 min on 32 vCPUs (AMD EPYC)."]}}